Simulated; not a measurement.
{"formula": "KAgP2O6", "space_group": "P2_1/c", "property": "phonon spectrum", "method": {"name": "harmonic phonons by finite displacements in r²SCAN", "program": "The DFT code for the forces and phonopy 4.13 for the interpolation, with our own scripts for the force constants and sums", "known_error": "In our tests of r²SCAN on insulators without moments, the highest optical frequency at Γ, without any longitudinal shift, was typically 1.3% from the measured one (91 crystals) and the entropy at 298 K 1.2% (62), with nine in ten within about 6 and 4%, but one soft polar mode was 30% too low."}, "notes": ["The force constants are from frozen waves at 8 distinct wavevectors, on a superlattice that is at least 12 Å across.", "The LO–TO splitting is from Born charges and ε∞ found by perturbation theory with r²SCAN.", "The optical frequencies at Γ are without the shift of the longitudinal modes.", "The sums over the modes are given whether or not the crystal survives to each temperature, and leave out anharmonicity and thermal expansion.", "An instability between the calculated wavevectors could be missed, as could a weak one to a uniform strain.", "The Debye temperature is that of a Debye spectrum with the same mean frequency, and can lie far from the usual one, which rests on the sound waves.", "The dispersion's lines are in the reciprocal axes of the conventional cell, and run from Γ up to the wave that doubles the primitive cell. A point with * is interpolated, which is least sure for the lowest branches, and can make a real mode imaginary. At ζ = 0 the longitudinal modes have their shift for that direction. Only the lowest and the highest modes are listed, and … stands for the rest.", "Wavevectors q are in the reciprocal axes of the conventional cell.", "The remaining notes are on the crystal's structure and ground state.", "r²SCAN puts Cu's and Ag's filled d levels too high, so such a compound's gap is typically 0.8 to 1.5 eV too narrow, and can close."], "values": {"has_imaginary_modes": false, "highest_frequency_cm-1": 1314, "optical_frequencies_at_gamma_cm-1": [37, 45, 47, 49, 56, 60, 62, 64, 67, 70, 72, 72, 73, 78, 81, 98, 98, 99, 104, 108, 109, 110, 110, 111, 112, 116, 118, 118, 131, 134, 137, 139, 140, 144, 145, 146, 148, 154, 160, 167, 170, 174, 193, 201, 202, 226, 231, 241, 255, 300, 301, 307, 318, 324, 324, 327, 330, 347, 349, 357, 359, 367, 373, 382, 387, 430, 435, 449, 450, 460, 461, 469, 476, 489, 490, 505, 522, 524, 529, 538, 541, 580, 582, 587, 588, 643, 645, 703, 707, 723, 725, 781, 782, 868, 868, 944, 985, 988, 1000, 1007, 1009, 1054, 1058, 1088, 1093, 1104, 1127, 1136, 1137, 1235, 1236, 1238, 1251, 1252, 1257, 1266, 1270], "highest_longitudinal_frequency_at_gamma_cm-1": 1314, "frequencies_at_zone_boundary_cm-1": {"q = (0, 1/2, 0)": [23, 23, 28, 28, 49, 49, 56, 56, 59, 59, 65, 65, 68, 68, 73, 73, 75, 75, 101, 101, 102, 102, 105, 105, 110, 110, 113, 113, 116, 116, 123, 123, 138, 138, 141, 141, 147, 147, 151, 151, 156, 156, 167, 167, 193, 193, 198, 198, 228, 228, 249, 249, 300, 300, 314, 314, 326, 326, 327, 327, 348, 348, 358, 358, 371, 371, 385, 385, 435, 435, 450, 450, 460, 460, 474, 474, 490, 490, 523, 523, 528, 528, 542, 542, 582, 582, 587, 587, 644, 644, 707, 707, 725, 725, 781, 781, 868, 868, 986, 986, 1001, 1001, 1008, 1008, 1056, 1056, 1092, 1092, 1127, 1127, 1136, 1136, 1236, 1236, 1250, 1250, 1255, 1255, 1270, 1270], "q = (0, 1/2, 1/2)": [36, 36, 42, 42, 46, 46, 57, 57, 63, 63, 67, 67, 68, 68, 72, 72, 88, 88, 95, 95, 102, 102, 107, 107, 112, 112, 115, 115, 127, 127, 128, 128, 132, 132, 134, 134, 141, 141, 148, 148, 161, 161, 176, 176, 187, 187, 199, 199, 240, 240, 244, 244, 288, 288, 298, 298, 334, 334, 334, 334, 349, 349, 350, 350, 385, 385, 385, 385, 428, 428, 434, 434, 474, 474, 486, 486, 495, 495, 511, 511, 539, 539, 546, 546, 583, 583, 585, 585, 667, 667, 669, 669, 761, 761, 763, 763, 914, 914, 920, 920, 1009, 1009, 1023, 1023, 1067, 1067, 1083, 1083, 1126, 1126, 1127, 1127, 1234, 1234, 1242, 1242, 1257, 1257, 1285, 1285], "q = (0, 0, 1/2)": [36, 36, 40, 40, 49, 49, 59, 59, 63, 63, 68, 68, 69, 69, 75, 75, 81, 81, 97, 97, 100, 100, 106, 106, 110, 110, 116, 116, 124, 124, 128, 128, 133, 133, 135, 135, 145, 145, 151, 151, 160, 160, 175, 175, 182, 182, 202, 202, 239, 239, 243, 243, 288, 288, 298, 298, 330, 330, 338, 338, 349, 349, 349, 349, 385, 385, 386, 386, 429, 429, 433, 433, 475, 475, 486, 486, 495, 495, 511, 511, 538, 538, 547, 547, 582, 582, 586, 586, 666, 666, 669, 669, 761, 761, 763, 763, 912, 912, 924, 924, 1009, 1009, 1023, 1023, 1066, 1066, 1083, 1083, 1125, 1125, 1127, 1127, 1234, 1234, 1242, 1242, 1257, 1257, 1285, 1285], "q = (1/2, 1/2, 0)": [40, 40, 43, 43, 47, 47, 59, 59, 62, 62, 65, 65, 74, 74, 77, 77, 81, 81, 96, 96, 100, 100, 103, 103, 109, 109, 116, 116, 125, 125, 133, 133, 139, 139, 140, 140, 142, 142, 149, 149, 160, 160, 170, 170, 180, 180, 197, 197, 240, 240, 243, 243, 293, 293, 311, 311, 325, 325, 331, 331, 343, 343, 362, 362, 368, 368, 383, 383, 435, 435, 449, 449, 463, 463, 474, 474, 492, 492, 511, 511, 528, 528, 536, 536, 582, 582, 588, 588, 643, 643, 704, 704, 724, 724, 788, 788, 868, 868, 950, 950, 987, 987, 1013, 1013, 1064, 1064, 1092, 1092, 1109, 1109, 1136, 1136, 1226, 1226, 1252, 1252, 1268, 1268, 1294, 1294], "q = (1/2, 1/2, 1/2)": [41, 41, 48, 48, 51, 51, 58, 58, 60, 60, 65, 65, 69, 69, 71, 71, 74, 74, 83, 83, 101, 101, 101, 101, 108, 108, 108, 108, 122, 122, 128, 128, 139, 139, 143, 143, 152, 152, 152, 152, 166, 166, 175, 175, 187, 187, 191, 191, 246, 246, 247, 247, 290, 290, 290, 290, 333, 333, 336, 336, 348, 348, 349, 349, 383, 383, 384, 384, 431, 431, 433, 433, 476, 476, 477, 477, 494, 494, 503, 503, 540, 540, 542, 542, 583, 583, 586, 586, 665, 665, 666, 666, 762, 762, 766, 766, 903, 903, 906, 906, 1007, 1007, 1018, 1018, 1070, 1070, 1082, 1082, 1125, 1125, 1128, 1128, 1231, 1231, 1250, 1250, 1262, 1262, 1290, 1290], "q = (1/2, 0, 0)": [42, 44, 45, 46, 46, 52, 52, 59, 62, 63, 65, 68, 70, 72, 75, 78, 85, 86, 94, 96, 96, 99, 100, 105, 106, 111, 116, 117, 124, 126, 131, 135, 136, 138, 139, 140, 143, 145, 145, 150, 156, 160, 168, 173, 177, 187, 191, 202, 238, 240, 242, 249, 293, 293, 310, 311, 320, 329, 330, 332, 340, 345, 359, 361, 367, 371, 380, 387, 429, 441, 448, 450, 460, 468, 469, 479, 490, 493, 511, 513, 525, 529, 536, 536, 581, 583, 588, 588, 643, 644, 704, 704, 722, 725, 788, 788, 868, 868, 948, 952, 985, 989, 1013, 1013, 1064, 1064, 1091, 1094, 1105, 1112, 1136, 1136, 1224, 1229, 1246, 1255, 1265, 1274, 1293, 1294], "q = (1/2, 0, 1/2)": [44, 44, 46, 46, 49, 49, 58, 58, 58, 58, 65, 65, 68, 68, 74, 74, 75, 75, 86, 86, 91, 91, 99, 99, 111, 111, 117, 117, 124, 124, 126, 126, 138, 138, 142, 142, 146, 146, 158, 158, 165, 165, 175, 175, 188, 188, 191, 191, 242, 242, 250, 250, 289, 289, 290, 290, 332, 332, 337, 337, 347, 347, 349, 349, 382, 382, 386, 386, 428, 428, 436, 436, 473, 473, 480, 480, 493, 493, 504, 504, 539, 539, 544, 544, 582, 582, 586, 586, 665, 665, 666, 666, 763, 763, 766, 766, 903, 903, 906, 906, 1008, 1008, 1017, 1017, 1071, 1071, 1080, 1080, 1125, 1125, 1128, 1128, 1231, 1231, 1248, 1248, 1264, 1264, 1289, 1289]}, "dispersion_cm-1": {"(ζ, 0, 0)": {"ζ = 0": [0, 0, 0, 37, 45, 47, 49, 56, 61, 62, 64, 67, 70, 72, 73, 73, 78, "…", 1252, 1257, 1259, 1270, 1306], "ζ = 1/4*": [26, 28, 45, 45, 49, 51, 56, 58, 58, 62, 63, 66, 67, 72, 72, 75, 77, "…", 1255, 1257, 1272, 1277, 1303], "ζ = 1/2": [42, 44, 45, 46, 46, 52, 52, 59, 62, 63, 65, 68, 71, 72, 75, "…", 1255, 1265, 1274, 1293, 1294]}, "(0, ζ, 0)": {"ζ = 0": [0, 0, 0, 37, 45, 47, 49, 56, 60, 62, 65, 67, 71, 72, 72, 73, 78, "…", 1251, 1252, 1257, 1266, 1273], "ζ = 1/4*": [12, 15, 27, 32, 40, 50, 50, 59, 60, 61, 66, 66, 70, 72, 73, 74, "…", 1250, 1253, 1256, 1267, 1272], "ζ = 1/2": [23, 23, 28, 28, 49, 49, 56, 56, 59, 59, 65, 65, 67, 67, 73, 73, 75, 75, 101, 101, 102, 102, 105, 105, 110, 110, 113, 113, 116, 116, "…", 1136, 1136, 1236, 1236, 1250, 1250, 1255, 1255, 1270, 1270]}, "(0, 0, ζ)": {"ζ = 0": [0, 0, 0, 37, 45, 47, 49, 56, 60, 62, 64, 67, 70, 72, 73, 74, 78, "…", 1251, 1252, 1257, 1270, 1292], "ζ = 1/4*": [24, 26, 38, 44, 44, 49, 51, 56, 58, 63, 64, 66, 68, 70, 75, 77, "…", 1247, 1255, 1256, 1277, 1290], "ζ = 1/2": [36, 36, 40, 40, 49, 49, 59, 59, 63, 63, 68, 68, 69, 69, 75, 75, 81, 81, 97, 97, 100, 100, 106, 106, 110, 110, 116, 116, 124, 124, "…", 1127, 1127, 1234, 1234, 1242, 1242, 1257, 1257, 1285, 1285]}}, "density_of_states": {"bin_width_cm-1": 100, "percent_of_modes": [18, 22, 6, 11, 8, 8, 3, 4, 1, 3, 6, 3, 7, 0]}, "mean_frequency_cm-1": 450, "mean_frequency_by_element_cm-1": {"K": 117, "Ag": 77, "P": 625, "O": 509}, "debye_temperature_of_the_mean_frequency_K": 863, "widest_gap_cm-1": 87, "branch_groups": [{"branches": 48, "range_cm-1": [0, 206], "kinetic_energy_percent": {"O": 39, "K": 25, "Ag": 25, "P": 11}}, {"branches": 4, "range_cm-1": [226, 255], "kinetic_energy_percent": {"O": 87, "P": 10}}, {"branches": 16, "range_cm-1": [287, 388], "kinetic_energy_percent": {"O": 87, "P": 13}}, {"branches": 4, "range_cm-1": [424, 451], "kinetic_energy_percent": {"O": 85, "P": 14}}, {"branches": 12, "range_cm-1": [460, 551], "kinetic_energy_percent": {"O": 71, "P": 29}}, {"branches": 4, "range_cm-1": [580, 590], "kinetic_energy_percent": {"O": 74, "P": 26}}, {"branches": 4, "range_cm-1": [642, 707], "kinetic_energy_percent": {"O": 55, "P": 45}}, {"branches": 4, "range_cm-1": [722, 792], "kinetic_energy_percent": {"P": 58, "O": 41}}, {"branches": 8, "range_cm-1": [868, 1027], "kinetic_energy_percent": {"O": 85, "P": 15}}, {"branches": 4, "range_cm-1": [1054, 1095], "kinetic_energy_percent": {"O": 76, "P": 24}}, {"branches": 4, "range_cm-1": [1104, 1137], "kinetic_energy_percent": {"O": 72, "P": 28}}, {"branches": 8, "range_cm-1": [1224, 1314], "kinetic_energy_percent": {"O": 54, "P": 46}}], "zero_point_energy_meV_per_atom": 83.7, "vibrational_free_energy_meV_per_atom": {"50 K": 83, "100 K": 80, "200 K": 68, "298 K": 48, "600 K": -45, "1000 K": -220}, "vibrational_entropy_J_per_K_mol_atoms": {"50 K": 3.1, "100 K": 8.0, "200 K": 16.0, "298 K": 22.3, "600 K": 36.0, "1000 K": 47.6}, "isochoric_heat_capacity_J_per_K_mol_atoms": {"50 K": 5.1, "100 K": 9.2, "200 K": 14.1, "298 K": 17.1, "600 K": 21.7, "1000 K": 23.6}, "isochoric_specific_heat_at_298_K_J_per_g_K": 0.561, "mean_on_site_force_constant_N_per_m": {"K": 36, "Ag": 51, "P": 1009, "O": 370}, "rms_displacement_along_one_axis_at_298_K_Å": {"K": 0.15, "Ag": 0.145, "P": 0.113, "O": 0.141}, "rms_displacement_along_one_axis_at_0_K_Å": {"K": 0.065, "Ag": 0.05, "P": 0.047, "O": 0.066}, "rms_displacement_by_axis_at_298_K_Å": {"K": {"a": 0.153, "b": 0.146, "c": 0.149}, "Ag": {"a": 0.154, "b": 0.128, "c": 0.153}, "P": {"a": 0.118, "b": 0.111, "c": 0.109}, "O": {"a": 0.144, "b": 0.139, "c": 0.139}}}, "structure": {"cell": {"a": 6.007, "b": 13.156, "c": 7.502, "beta": 94.71}, "sites": [["K", "4e", 0.2047, 0.1715, 0.2689], ["Ag", "4e", 0.311, 0.0264, 0.6925], ["P", "4e", 0.187, 0.6313, 0.8505], ["P", "4e", 0.3498, 0.674, 0.4953], ["O", "4e", 0.0393, 0.1518, 0.5898], ["O", "4e", 0.177, 0.6718, 0.6478], ["O", "4e", 0.2369, 0.6245, 0.3339], ["O", "4e", 0.2849, 0.527, 0.8631], ["O", "4e", 0.3675, 0.7051, 0.9559], ["O", "4e", 0.4206, 0.1449, 0.9341]], "relaxed_in": "r²SCAN", "starting_structure": "a measured one from the Crystallography Open Database"}, "ground_state": {"method": "r²SCAN", "program": "dft", "energy_above_hull_meV_per_atom": 0, "magnetic_order": "none"}, "notes_on_the_results": {"notes": ["The zone's boundary is listed only where a wave doubles the cell. The softest mode there has 39% of its kinetic energy on Ag, 30% on O, 19% on P and 12% on K, and moves the atoms mostly along a."]}, "run_times": {"this_property": ["r²SCAN single point, 271 runs: from 15 s (40 atoms, 32 k-points) to 1.8 min (80 atoms, 16 k-points) on 16 vCPUs (Intel Xeon), summing to 4.1 h.", "r²SCAN DFPT permittivity and Born charges with their ground state (40 atoms, 18 k-points, further k-points of its own for the field's response): 77 s on 16 vCPUs (Intel Xeon).", "phonopy, phonon spectrum and thermal properties from given force constants (40 atoms): 30 s on 4 vCPUs (Intel Xeon).", "phonopy, phonon density of states from given force constants (40 atoms): 4 s on 4 vCPUs (Intel Xeon).", "phonopy, phonon dispersion from given force constants (40 atoms): 2 s on 4 vCPUs (Intel Xeon).", "Together these used 66 vCPU-hours."]}}